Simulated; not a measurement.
{"film": "amorphous In₂O₃", "defect": "an added H₂ molecule", "method": "Plane-wave PAW DFT in our DFT code, at the one k-point (¼, ¼, ¼) and at the film's own fixed lattice. r²SCAN found the structures, with the middle of a smooth cutoff at 330 eV in the searches and then at 540 eV. HSE06, DD-PBE0 and HISS are single points at those structures, at 510 eV. DD-PBE0 has 1/ε∞ = 0.243 of exact exchange, by the film's calculated ε∞, and HISS is a double range-separated hybrid. An even number of electrons was relaxed without spin, and then tested for a lower magnetic state in r²SCAN, but in the hybrids only at saddles with a narrow gap. \"HSE06, relaxed\" is no single point, but has each structure converged again in HSE06. At each charge DFT relaxed starting structures about the site, and for a full shell that stayed there a learned potential proposed more. The lowest form at the site was taken, which needn't be the lowest in the cell. Where hops were searched, it then settled, step by step, into any lower minimum that it reaches with its electrons kept, either over less than 0.2 eV or, if that minimum is no hop away, by a way no higher than its lowest hop. Values are for the settled form unless they say otherwise. Only intact H₂ was searched, and a split pair may lie lower. Its turning is treated as a harmonic vibration, which is crude in a wide void. A formation energy has the Fermi level at the conduction edge, counts O from ½O₂ and H from ½H₂ at rest, and has Kumagai and Oba's correction for a charge's images. A level (q/q′) is the Fermi level at which those charges tie. Levels are counted from the same method's conduction edge in the perfect cell, with its atoms at rest, so a negative one is in the gap and a positive one in the band. A hop moves an O or H by over 1.5 Å to another site, or changes what an H is bonded to. It keeps any trapped electrons at every minimum and saddle on its way, and in r²SCAN has a barrier back of at least 0.15 eV. Its barrier is r²SCAN's highest saddle over the start, with no zero-point energy or correction for images. Where it has several, those within 0.1 eV of that one were tested too, and some lower ones, as where its prefactor is large. Its rate adds the waiting time over any of them that lengthens the wait by a quarter or more in some method. An untested one may still be the slowest. A rate is along that one way, and counts no time in any minimum but the start. A hop's end may fall further. A single hop may be undone, so these aren't the activation energies of diffusion. Rates are from harmonic transition-state theory with quantum modes and no thermal expansion, times Skodje and Truhlar's tunnelling factor for a parabolic barrier. A prefactor is one saddle's rate divided by exp(−barrier/kT), so it includes the zero-point energy, which the barrier leaves out. Every method's rate has r²SCAN's prefactor, in which any other mode within 15 cm⁻¹ of zero counts as 15. A site that has no such form, as one that traps nothing, has no value. A hop is a site's lowest of its sort in r²SCAN, even where the defect would sooner ionise. A site has no value where none of that sort was converged, and may have none where its search suggests a lower one, so those that have one needn't be typical. Nor has it one in a method in which the hop is shallow, with a filled level at its start or a counted saddle over the conduction edge or within 0.3 eV of it. Two sites of a cell that give the same values, as where they lead to one form, count once. Each quantity is over the sites that have it in all the methods shown, and a method that lacks over a fifth of its sites isn't shown. Sites are grouped by the metals about the vacant site, the hydroxyl's O or the hydride, and for a level about the O that was taken out.", "film's_making": "The film is modelled by 7 cubic, periodic and stoichiometric cells of 180 atoms, with no surface and no hydrogen of their own. A learned potential cooled each from a melt, at 30 K/ps from 1,900 to 700 K, at no pressure. Most compositions were cooled more slowly, but those like this one then tend to crystallise. 5 more of this film's cells were dropped for beginning to crystallise. r²SCAN relaxed the cells to zero pressure, though a cube keeps a shear stress of about 1 GPa, and aged them: it put a vacancy (neutral, and +2) or a proton at each O, or a hydride beside each metal atom, relaxed, undid that and relaxed again, and kept any form that was over 0.04 eV lower with no O–O or metal–metal bond. A wider search can still find lower ones. A sputtered or ALD film isn't made so, and its structure may differ.", "known_errors": {"levels": "At 34 sites r²SCAN's search was repeated with twice the effort and another seed. Of their 60 forms, 49 kept their energy within 0.05 eV. Seven came out lower, by up to 0.4 eV (about 30% of r²SCAN's gap), and four higher, by up to 0.75. Forms in five compositions were relaxed again in cells eight times as large, in r²SCAN at the lower cutoff and with no new search. Some bare vacancies then gave their electrons to the band, and fell by 0.4 to 1.5 eV (30% of r²SCAN's gap or more), so the small cell can hold forms that a film wouldn't. They were all three neutral ones whose filled level lay within 0.3 eV of the conduction edge, three of 13 from there to 0.7, and seven of nine at +1 within 0.6, but none of 13 deeper forms. With electrons kept at the defect, 39 levels moved by 0.05 eV (root mean square; 4% of that gap), and 81 formation energies by 0.06, but 20 others, in which more than five atoms move over 0.5 Å, by 0.18 (15%). At the same structures, 16 r²SCAN levels differed in VASP by 0.04 eV, and 40 formation energies by 0.07 (root mean squares; 3 and 5% of the gap). From each method's conduction edge, 29 levels lay on average 0.57 eV higher in r²SCAN than in the RPA with G₀W₀'s edge, and 0.40 higher in HSE06 (19 and 14% of G₀W₀'s gap). DD-PBE0's and HISS's differed from the RPA's by 2 and 5% of it (root mean squares), though their gaps are 17% wider.", "hops": "At 34 sites r²SCAN's search was repeated with twice the effort and another seed. Of their 50 lowest barriers, 37 stayed within 0.05 eV. The rest moved by a median of 24%, and three several-fold, mostly as the defect began in another form. At the full cutoff and with opposite finite differences, 12 hops' r²SCAN prefactors moved by 0.08 of a decade (root mean square; 20%), but the harmonic approximation itself wasn't tested. Converged again in cells eight times as large, in r²SCAN at the lower cutoff, 61 barriers moved by 0.10 eV (root mean square; 12% of their mean), and most where the defect rearranges the film widely. Nine more had saddles whose filled level lay over r²SCAN's conduction edge or within 0.3 eV of it, and at least four of those ionised. Even with their electrons kept at the defect, the nine fell by 25% on average (17% in HSE06 at those structures), and two by over 75%. At the same structures, 31 r²SCAN barriers differed in VASP by 0.05 eV (root mean square; 6%). Against the RPA at the same structures, 36 barriers of defects with H were on average 12% lower in r²SCAN, and 7 to 8% in HSE06 and DD-PBE0, while HISS's scattered by 12%. For 24 of bare vacancies, the root mean square difference was 5% in HSE06 and DD-PBE0, 10% in r²SCAN and 14% in HISS."}, "lab_check": {"levels": "We found no measured energy of H₂ in such a film, so that is unchecked. In crystalline ZnO, r²SCAN's harmonic H–H stretch was 1.4% under the one that measured lines imply.", "hops": "We found no measured barrier or rate that is known to be this defect's, so these values are unchecked. Models of films' anneals and transistors' drift that were built on like calculations have missed their tests against measurements."}, "density_g/cm³": 6.77, "sites": "7 in 7 cells, each chosen beside its cell's widest void", "mean_gap_eV": {"r²SCAN": 1.04, "HSE06": 1.99, "DD-PBE0": 2.61, "HISS": 2.92, "HSE06, relaxed": 2.07}, "the formation energy at charge 0, where H₂ stays whole, in eV": {"sites": 5, "mean": {"r²SCAN": 0.16, "HSE06": 0.25, "DD-PBE0": 0.25, "HISS": 0.18, "HSE06, relaxed": 0.26}, "standard_deviation": {"r²SCAN": 0.06, "HSE06": 0.06, "DD-PBE0": 0.06, "HISS": 0.07, "HSE06, relaxed": 0.07}, "least": {"r²SCAN": 0.11, "HSE06": 0.19, "DD-PBE0": 0.19, "HISS": 0.11, "HSE06, relaxed": 0.19}, "most": {"r²SCAN": 0.23, "HSE06": 0.34, "DD-PBE0": 0.33, "HISS": 0.29, "HSE06, relaxed": 0.33}}, "the barrier of the lowest hop found at charge 0 (H₂ moves to another place), in eV": {"sites": 4, "mean": {"r²SCAN": 0.69, "HSE06": 0.68, "DD-PBE0": 0.68, "HISS": 0.7, "HSE06, relaxed": 0.68}, "standard_deviation": {"r²SCAN": 0.35, "HSE06": 0.35, "DD-PBE0": 0.35, "HISS": 0.36, "HSE06, relaxed": 0.35}, "least": {"r²SCAN": 0.3, "HSE06": 0.27, "DD-PBE0": 0.27, "HISS": 0.27, "HSE06, relaxed": 0.27}, "most": {"r²SCAN": 1.1, "HSE06": 1.05, "DD-PBE0": 1.05, "HISS": 1.01, "HSE06, relaxed": 1.06}}, "log10 of the rate per second of the lowest hop found at charge 0 (H₂ moves to another place), at 100 °C": {"sites": 4, "mean": {"r²SCAN": 2.9, "HSE06": 3.0, "DD-PBE0": 3.0, "HISS": 2.8, "HSE06, relaxed": 3.1}, "standard_deviation": {"r²SCAN": 4.8, "HSE06": 4.7, "DD-PBE0": 4.7, "HISS": 4.7, "HSE06, relaxed": 4.7}}, "log10 of the rate per second of the lowest hop found at charge 0 (H₂ moves to another place), at 250 °C": {"sites": 4, "mean": {"r²SCAN": 5.7, "HSE06": 5.7, "DD-PBE0": 5.7, "HISS": 5.5, "HSE06, relaxed": 5.8}, "standard_deviation": {"r²SCAN": 3.4, "HSE06": 3.4, "DD-PBE0": 3.4, "HISS": 3.4, "HSE06, relaxed": 3.4}}, "log10 of the rate per second of the lowest hop found at charge 0 (H₂ moves to another place), at 400 °C": {"sites": 4, "mean": {"r²SCAN": 7.2, "HSE06": 7.2, "DD-PBE0": 7.2, "HISS": 7.1, "HSE06, relaxed": 7.3}, "standard_deviation": {"r²SCAN": 2.7, "HSE06": 2.6, "DD-PBE0": 2.6, "HISS": 2.6, "HSE06, relaxed": 2.7}}, "the barrier of the lowest hop found at charge 0 (from H₂ to one H on metal and a hydroxyl), in eV": {"sites": 5, "mean": {"r²SCAN": 0.36, "HSE06": 0.38, "DD-PBE0": 0.39, "HISS": 0.49, "HSE06, relaxed": 0.39}, "standard_deviation": {"r²SCAN": 0.04, "HSE06": 0.03, "DD-PBE0": 0.03, "HISS": 0.08, "HSE06, relaxed": 0.03}, "least": {"r²SCAN": 0.32, "HSE06": 0.35, "DD-PBE0": 0.36, "HISS": 0.36, "HSE06, relaxed": 0.35}, "most": {"r²SCAN": 0.41, "HSE06": 0.42, "DD-PBE0": 0.42, "HISS": 0.58, "HSE06, relaxed": 0.42}}, "log10 of the rate per second of the lowest hop found at charge 0 (from H₂ to one H on metal and a hydroxyl), at 100 °C": {"sites": 5, "mean": {"r²SCAN": 8.2, "HSE06": 8.0, "DD-PBE0": 7.9, "HISS": 6.5, "HSE06, relaxed": 7.9}, "standard_deviation": {"r²SCAN": 0.8, "HSE06": 0.3, "DD-PBE0": 0.3, "HISS": 0.7, "HSE06, relaxed": 0.3}}, "log10 of the rate per second of the lowest hop found at charge 0 (from H₂ to one H on metal and a hydroxyl), at 250 °C": {"sites": 5, "mean": {"r²SCAN": 9.3, "HSE06": 9.1, "DD-PBE0": 9.1, "HISS": 8.1, "HSE06, relaxed": 9.1}, "standard_deviation": {"r²SCAN": 0.6, "HSE06": 0.2, "DD-PBE0": 0.2, "HISS": 0.4, "HSE06, relaxed": 0.2}}, "log10 of the rate per second of the lowest hop found at charge 0 (from H₂ to one H on metal and a hydroxyl), at 400 °C": {"sites": 5, "mean": {"r²SCAN": 9.9, "HSE06": 9.8, "DD-PBE0": 9.7, "HISS": 9.0, "HSE06, relaxed": 9.7}, "standard_deviation": {"r²SCAN": 0.5, "HSE06": 0.2, "DD-PBE0": 0.2, "HISS": 0.3, "HSE06, relaxed": 0.2}}}